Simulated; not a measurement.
{"formula": "CaTaO2N", "space_group": "Pmc2_1", "property": "the gap and the moments in a hybrid functional", "method": {"name": "a hybrid functional, starting from the crystal as relaxed in r²SCAN", "program": "dft", "settings": {"hybrid": "r2SCAN0"}, "run_in": "r²SCAN0", "as_run": ["The DFT code calculated the crystal as relaxed in r²SCAN, with no atom moved, in r²SCAN0, which has 25% exact exchange at every range, with the rest of exchange and correlation from r²SCAN."], "in_general": "Bands and any moments are made self-consistent in the hybrid from the ground state's magnetic order, with atoms held and without spin–orbit coupling. The less a crystal screens, the more exact exchange it needs. In our tests against 125 nonmagnetic solids' measured gaps, HSE06 was mostly nearer where PBE0 gave under 5 eV, which averaged 0.5 too wide. PBE0 was nearer above. Beyond 6.5 eV both fell short. The DFT code gives the levels and the moments, and our own scripts find the band edges among them.", "caveats": ["The real crystal has O and N mixed. This is an ordered model of it."]}, "notes": ["The DFT code calculated the crystal as relaxed in r²SCAN, with no atom moved, in r²SCAN0, which has 25% exact exchange at every range, with the rest of exchange and correlation from r²SCAN."], "values": {"band_gap_by_r²SCAN0_in_eV": 3.62}, "structure": {"cell": {"a": 7.788, "b": 5.559, "c": 5.667}, "sites": [["Ca", "2a", 0, 0.2352, 0], ["Ca", "2b", 0.5, 0.2565, 0.0825], ["Ta", "4c", 0.2543, 0.2645, 0.5469], ["O", "2a", 0, 0.329, 0.5475], ["O", "2b", 0.5, 0.1531, 0.5026], ["O", "4c", 0.2034, 0.0378, 0.2348], ["N", "4c", 0.2953, 0.4643, 0.8154]], "relaxed_in": "r²SCAN", "starting_structure": "a calculated one from the Materials Project"}, "notes_on_the_results": {"notes": ["Band gap (r²SCAN0): 3.62 eV, indirect, from the zone-boundary point k = (0.5, 0, 0) to Γ. The least direct gap is 3.67 eV, at Γ. r²SCAN's own gap is 2.01 eV, and its least direct gap is 2.06 eV. Here k is in the reciprocal axes of the conventional cell."]}, "run_times": {"this_calculation": ["r²SCAN0 single point with band energies (20 atoms, 32 k-points, bands at 1 k-point): 63 s on 16 vCPUs (Intel Xeon)."]}}